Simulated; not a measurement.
{"formula": "PbMn(SO4)2", "space_group": "P4_32_12", "property": "a calculation that gave no result", "of": {"calculation": "magnetocrystalline anisotropy", "settings": {"functional": "r2SCAN", "self-consistent": false}}, "method": {"name": "magnetocrystalline anisotropy, for the crystal as relaxed in r²SCAN+U (U = 1.7 eV on Mn)", "program": "dft"}, "notes": ["The remaining notes are on the crystal's structure and ground state.", "In our tests on oxides of divalent Mn or Ni, the gap in r²SCAN with a U was mostly too narrow, by up to 1.8 eV.", "With spin–orbit coupling a gap in r²SCAN+U is usually too narrow, so it needn't be nearer the real one than the gap without.", "r²SCAN+U can choose the wrong magnetic order, or give one to a crystal that really has none."], "caution": "The crystal's structure or ground state is in some doubt; see the notes after the results.", "structure": {"cell": {"a": 6.774, "c": 13.818}, "sites": [["Pb", "4a", 0.2492, 0.2492, 0], ["Mn", "4a", 0.6659, 0.6659, 0], ["S", "8b", 0.1744, 0.7543, 0.0073], ["O", "8b", 0.0099, 0.3599, 0.4953], ["O", "8b", 0.1107, 0.1597, 0.2644], ["O", "8b", 0.115, 0.7905, 0.5767], ["O", "8b", 0.1212, 0.8295, 0.4049]], "relaxed_in": "r²SCAN+U (U = 1.7 eV on Mn)", "starting_structure": "a measured one from the Crystallography Open Database"}, "ground_state": {"method": "r²SCAN+U", "program": "dft", "energy_above_hull_meV_per_atom": 0, "magnetic_order": "antiferromagnetic"}, "notes_on_the_results": {"notes": ["The anisotropy is not settled, since the spins' response to spin–orbit coupling comes out unstable. An unstable response may be the method's fault, or the calculated collinear order may be no minimum.", "The remaining notes are on the crystal's structure and ground state.", "The ground state's band edges weren't searched for again with spin–orbit coupling, so its gap with that may be too wide."]}, "run_times": {"this_calculation": ["r²SCAN single point with force-theorem magnetic anisotropy, stopped by an error, 3 runs (96 atoms, 8 k-points, spin-polarised): 13 to 17 min each on 16 vCPUs (AMD EPYC), summing to 44 min."]}}